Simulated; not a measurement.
{"formula": "YAlGe", "space_group": "P-6m2", "property": "optical response and colour of a metal", "method": {"name": "r²SCAN", "program": "dft", "known_error": "In our tests on 21 metals, its reflectance near 633 nm missed the measured one by 4 percentage points in the median, but by 19 to 28 in copper, TiN and AuAl₂, and in an earlier test by 38 in VN."}, "notes": ["The spectrum is that of independent particles, without local fields or spin–orbit coupling. The free electrons' damping isn't calculated, but taken as 0.1 eV. The transitions between bands are smeared by 0.1 eV, and their lifetimes, which would smooth peaks and dips, are left out.", "A reflectance is a flat surface's at normal incidence, and the colour is that of its mirror reflection in daylight. They and ε are means over polarisations. The film is free-standing and has that mean ε, and the sunlight is AM1.5G. The sphere is far smaller than the wavelength, and a value for a range is a mean over photon energy.", "The lowest plasmon is taken as the first energy at which ε₁ rises through zero with an ε₂ under 2, or under 5 if that zero is sharp. The strongest peak of energy loss can lie far higher. Over 8 eV ε₁ often grazes zero, so the plasmon can be many eV wide, and another zero could have counted. Its energy hasn't been tested against measurement."], "values": {"unscreened_plasma_energy_of_free_electrons_eV": 2.31, "polarisation_of_plasmon_and_onset": "none, as they are those of the mean ε", "lowest_plasmon_eV": 15.28, "interband_onset_eV": null, "reflectance_percent": {"450 nm": 48, "550 nm": 59, "633 nm": 62, "650 nm": 61}, "permittivity_at_633_nm": {"ε1": -2.2, "ε2": 31}, "interband_ε2": {"0.5 eV": 48, "0.75 eV": 57, "1 eV": 40, "1.25 eV": 31, "1.5 eV": 28, "2 eV": 30, "3 eV": 14, "5 eV": 9.0}, "plasmonic_quality_−ε1/ε2_at_633_nm": 0.07, "colour_CIELAB": {"L*": 81, "a*": 1, "b*": 10, "C*": 10}, "sunlight_absorbed_by_an_opaque_piece_percent": 43, "daylight_through_a_10_nm_film_percent": 22, "width_of_hyperbolic_range_eV": 0.0, "absorption_of_a_small_sphere_in_water_um2_per_um3": {"400 to 700 nm": 15, "700 to 1350 nm": 4.2}, "mean_interband_ε2_from_800_to_2500_nm": 41}, "structure": {"cell": {"a": 4.208, "c": 4.047}, "sites": [["Y", "1a", 0, 0, 0], ["Al", "1d", "1/3", "2/3", 0.5], ["Ge", "1f", "2/3", "1/3", 0.5]], "relaxed_in": "r²SCAN", "starting_structure": "a calculated one from the Alexandria database"}, "ground_state": {"method": "r²SCAN", "program": "dft", "energy_above_hull_meV_per_atom": 45, "magnetic_order": "none"}, "notes_on_the_results": {"notes": ["The mean ε₁ first rises through zero at 0.26 eV, but with an ε₂ of 72 that is too damped to count as a plasmon. The lowest zero that is sharp, or has little loss, is the plasmon at 15.28 eV.", "Up to 8 eV, the mean ε₂ of the transitions between bands has local peaks of 58 at 0.7 eV and 17 at 3.9 eV. It is already over 1 at 0.3 eV, the lowest energy that is looked at, so no onset is given. A clear window, in which it stays under 1 just above the plasmon, is looked for only where the plasmon lies under 5 eV.", "At 633 nm, depending on the polarisation, it reflects 60% across c and 65% along c, a contrast of 5 points.", "The absorption of a small sphere of it in water has no strong, clear peak between 0.5 and 5 eV, but rises to 53 μm² per μm³ by 5 eV. The sphere's plasmon needs ε₁ near −3.5 and a small ε₂.", "From 2.47 eV to 3.87 eV, ε₁ is negative for one polarisation and positive for another, and that is the widest of several such stretches. But to count as hyperbolic it has to be larger in size than ε₂ in both, and no such range is 0.05 eV wide. Within that stretch it comes nearest at 2.72 eV, where ε is 2.7 + 15i across c and −3.1 + 12i along c.", "The remaining notes are on the crystal's structure and ground state.", "The crystal lies 45 meV per atom above another structure of this formula, a measured one (COD 9007848) in space group Cmcm."]}, "run_times": {"this_property": ["r²SCAN single point with independent-particle optics (3 atoms, 1,100 k-points, 39 bands, k·p interpolation between the k-points): 30 s on 4 vCPUs (Intel Xeon)."]}}